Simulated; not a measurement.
{"formula": "AgPS2", "space_group": "C2/c", "property": "relaxed structure and formation energy", "method": {"name": "r²SCAN", "program": "dft", "known_error": "On compounds other than oxides and halides in our tests, it missed measured formation enthalpies by 0.06 eV per atom and volumes by 1.6% on average. Its competing phases and elements may have used one too. Put on one zero, their energies agreed within 0.13 meV per atom in nine of ten, but about one magnetic run in fifty ended in another state."}, "notes": ["A learned potential took the relaxation's first steps, and DFT finished it. No distortion of lower symmetry was looked for, except any that an order of spins or orbitals brings, so the crystal may be unstable against one.", "The hull is built from a list of measured and predicted phases of these elements, in the same method. Most of those were relaxed by a learned potential and then loosely by DFT, which in a few left the potential's cell as it was.", "In our tests the cohesive energies of 22 transition metals missed by 0.4 eV per atom on average, and a compound carries its elements' errors in proportion.", "A label such as Ag1 counts that element's sites, in the structure's order.", "The formation energy is relative to fcc Ag, black P (measured enthalpies usually start from red P or else from white P, which lies higher) and orthorhombic S₈.", "r²SCAN puts Cu's and Ag's filled d levels too high, so such a compound's gap is typically 0.6 to 1.1 eV too narrow, and can close."], "structure": {"cell": {"a": 12.59, "b": 4.573, "c": 12.398, "beta": 90.08}, "sites": [["Ag", "4a", 0, 0, 0], ["Ag", "4e", 0, 0.3546, 0.25], ["P", "8f", 0.2238, 0.1403, 0.854], ["S", "8f", 0.0925, 0.3817, 0.9053], ["S", "8f", 0.1649, 0.0282, 0.1996]], "relaxed_in": "r²SCAN", "before_relaxation": {"source": "a guess, made by putting other elements into another crystal's structure, and relaxing or resizing it with learned potentials", "space_group": "C2/c", "cell": {"a": 12.231, "b": 4.648, "c": 12.724, "beta": 90.6}, "sites": [["Ag", "4a", 0, 0, 0], ["Ag", "4e", 0, 0.3832, 0.25], ["P", "8f", 0.2275, 0.1283, 0.8513], ["S", "8f", 0.0934, 0.3663, 0.9039], ["S", "8f", 0.1621, 0.0398, 0.2009]]}}, "values": {"formation_energy_eV_per_atom": -0.168, "energy_above_hull_meV_per_atom": 80, "cohesive_energy_eV_per_atom": 3.21, "band_gap_eV": 1.72, "gap_is_direct": false, "least_direct_gap_eV": 1.94, "density_g_per_cm3": 3.78, "volume_Å3_per_atom": 22.3, "magnetic_order": "none", "dimensions_of_bonding": 3, "is_polar": false, "nearest_neighbours_Å": {"P–S": 2.09, "Ag–S": 2.41}, "neighbours": {"Ag1": "6 S (2 at 2.41, 2 at 3.23 and 2 at 3.28 Å, the nearest two 180° apart)", "Ag2": "4 S (2 at 2.55 and 2 at 2.63 Å) [AgS₄ tetrahedron, angles 95 to 124°]", "P": "3 S (1 at 2.09, 1 at 2.17 and 1 at 2.19 Å)", "S1": "1 P at 2.09 Å and 3 Ag (1 at 2.41, 1 at 2.55 and 1 at 3.28 Å)", "S2": "2 P at 2.17 and 2.19 Å (107° apart) and 2 Ag at 2.63 and 3.23 Å"}, "shortest_distances_of_other_pairs_Å": {"Ag–P": 3.41, "Ag–Ag": 3.5}, "lowest_mixture_of_other_formulas": [{"formula": "Ag2PS3", "space_group": "P2_12_12_1", "share_of_atoms": 0.75, "formation_energy_eV_per_atom": -0.266, "structure_is_from": "the Materials Project"}, {"formula": "PS", "space_group": "P2_1/c", "share_of_atoms": 0.25, "formation_energy_eV_per_atom": -0.194, "structure_is_by_analogy": true}], "energy_above_that_mixture_meV_per_atom": 80}, "notes_on_the_results": {"notes": ["Through its 6 S, Ag1 shares edges with 4 Ag, and corners with 2 Ag (Ag–S–Ag 119°) and 8 P. Through its 4 S, Ag2 shares edges with 2 Ag, and corners with 2 Ag (Ag–S–Ag 119°) and 6 P. Through its 3 S, P shares corners with 7 Ag and 2 P (P–S–P 107°).", "Another structure of this formula, one built by analogy with a form of AgAsS₂, in space group R-3, lies 12 meV per atom below the crystal. That structure has a formation energy of −0.180 eV per atom and 21.3 Å³ per atom, and is listed with 24 atoms in its primitive cell. On its own mesh of k-points, that structure's gap is 2.1 eV in r²SCAN.", "The PS in the mixture lies 30 meV per atom below a measured form, which is in space group C2/c (COD 2106562).", "No moments survive from a start with parallel spins.", "The band gap is indirect, from Γ to a point near k = (1, 0.09, 0). The least direct gap lies at a point near k = (0.25, 0, 0.25). Here k is in the reciprocal axes of the conventional cell."]}, "run_times": {"relaxation_and_ground_state": ["The learned potential PET-MAD, first guess at the structure, which DFT may not use (16 atoms): 19 s on 4 vCPUs (Intel Xeon).", "r²SCAN single point (16 atoms, 24 k-points, spin-polarised): 15 s on 4 vCPUs (AMD EPYC).", "r²SCAN single point (16 atoms, 108 k-points): 7 s on 16 vCPUs (AMD EPYC).", "r²SCAN relaxation (16 atoms, 24 k-points, 8 steps): 11 s on 16 vCPUs (AMD EPYC).", "r²SCAN single point with band energies (16 atoms, 24 k-points, bands at 63 k-points): 8 s on 16 vCPUs (AMD EPYC).", "r²SCAN single point with band energies, 2 runs (16 atoms, 24 k-points): 13 s (bands at 15 k-points) and 23 s (bands at 29 k-points) on 4 vCPUs (AMD EPYC).", "Together these used 12 vCPU-minutes."]}}